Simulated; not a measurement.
{"case": "S in place of Si at the interface of CoSi₂(110) on Si(110)", "method": "The results below are calculated by density functional theory, and not measured. Each follows the name of its functional. The learned potential PET-MAD relaxed 232 starting structures. From its lowest, undistorted sites, forms found in other regions and displacements of the best, r²SCAN in our DFT code (PAW, 500 eV, Gaussian smearing of 0.1 eV) relaxed 32 to 0.02 eV/Å on a shifted 3×3 k-mesh, and gave the listed sites' values on 6×5. The slab has a dipole correction. Its two ends are held, at the distance that PET-MAD's relaxation or else the clean cell gave, unless r²SCAN's stress across it was over 0.3 GPa and so reset that. HSE06, also in our DFT code, ran on the whole cell at r²SCAN's structures. Its value is its difference from r²SCAN on 4×3, added to r²SCAN's. Taking that on 3×3 instead moves the energies and shifts that are given by up to 0.02 eV. For 4 of HSE06's sites our DFT code warned that a state with a gap or unpaired electrons might lie lower, which wasn't pursued. Band edges are the bulk crystal's in the same functional, placed in the cell by the potential at its atoms. For the lower density, only each region's lowest site, and any undistorted rival of a distorted one, were relaxed again by r²SCAN in a wider cell, with spin where they had it and values on 3×3. The meshes leave a change of under about 0.03 eV between the densities unresolved. A site has spin only where a moment is given. Nothing has spin–orbit coupling.", "check_against_measurements": "This method failed its check against measurements: r²SCAN missed 14 segregation and partition energies at silicides and germanides by 0.46 eV (root mean square), against 0.28 eV for guessing zero, though nearly all of those rest on one study each and about half weren't at equilibrium. Its shifts at the lowest site missed 22 measured changes in the effective barrier, mostly at unknown densities of dopant, by 0.26 eV, against 0.29 eV for guessing no change, and had the right sign for only 11 of the 15 that were 0.1 eV or more. No measurement tested the segregation energy from the semiconductor's interior, which site is lowest, the barriers themselves, or any value in HSE06 or at the lower density.", "numerical_checks": "In 24 cases at contacts, r²SCAN single points in VASP came within 0.08 eV of our DFT code's for one segregation energy each and any shift, and a finer k-mesh moved those by up to 0.04 eV. A longer search found no lower site for that energy but for a form of Se in Si that only a dense sheet can take. A slab thinner by a fifth moved four dopants' energies at one contact by up to 0.07 eV from the semiconductor's interior and 0.13 eV from the metal's.", "limits": "This is one ordered interface at 0 K, with one dopant atom in each cell. It has no steps, dislocations, vacancies, clusters or second phases, which can dominate a real sample, and nothing tests whether so much of the dopant would dissolve.", "interface": "Calculated figures here are r²SCAN's, unless another method is named. CoSi₂ (fluorite type, space group Fm-3m, with a = 5.32 Å before straining) is laid with its (110) face on Si(110), and its [0 0 1] direction along the semiconductor's [0 0 1]. The semiconductor has r²SCAN's own lattice, and the contact is strained to fit it, by +2.4% both along that direction and across it. That leaves it under a mean tension of 4.4 GPa, which a relaxed film lacks. That stress lowers a dopant's energy inside the contact by about 0.14 eV for each 5 Å³ that it adds, and does the opposite for one that shrinks the crystal. The Si ends in a plane of 6 Si. The next plane has 6 Si and 3 Co, and the one over it 6 Si and 3 Co. The bonds from the semiconductor to the contact, up to 1.2 times the sum of the covalent radii, are 3 Si–Si of 2.34 Å and 3 Si–Co of 2.32 Å. The slab has 29 Å of the semiconductor under 15 Å of the contact. The contact's far face is held on the strained crystal's sites, and is bare. Hydrogen closes every bond of the semiconductor's far face. The learned potential PET-MAD searched over where each crystal ends and how the two lie, with single atoms of Co and Si added or removed, and r²SCAN relaxed 7 of its lowest structures. The lowest of those was taken. Short anneals with that potential then found no lower arrangement of the same atoms. The search may have missed a lower structure, and kept only abrupt ones, so any mixing or further reaction of the two crystals is left out. The structure wasn't compared with a measured one.", "definitions": "The segregation energy is that of the cell with S on the lowest site found at the interface, less that with it on the lowest found in one side's interior, both in place of Si. It is negative where the dopant prefers the interface, which reaches from about 5.1 Å under the boundary to 3.7 Å over it. The boundary is the height at which Si, below, meets CoSi₂. The energies in sites count from that lowest site at the interface. Every cell is neutral and has one dopant, so in an interior too the dopants form a sheet. Its carriers can pass to the other side, 1 to 2 nm away, so that reference isn't a bulk crystal's at a set Fermi level. The shift is the doped cell's barrier for electrons less the clean cell's, from the electrostatic potential at the deep atoms of each side, so that it includes any band bending in the first 1 to 2 nm. The barrier for holes changes by as much the other way. A barrier lies between the Fermi level and a band edge of bulk Si, and is negative where the Fermi level is in that band. S was also tried in place of Co or as an interstitial, with DFT only where the potential put that near the lowest. Sites that replace different atoms are compared at the chemical potentials that the crystals Si and CoSi₂ set.", "warnings": ["In r²SCAN the fit leaves CoSi₂ under a mean tension of 4.4 GPa, which can move a misfitting dopant's energy there by tenths of an eV from a relaxed film's.", "Some of these results are doubtful; see the notes after them."], "dopant_density_in_1e14_per_cm2": 1.59, "segregation_energy_eV": {"from the interior of Si": {"r2SCAN": -1.45, "HSE06": -1.63}, "from the interior of CoSi₂": {"r2SCAN": -0.74, "HSE06": -0.51}}, "electron_barrier_shift_eV": {"r2SCAN": -0.08, "HSE06": -0.09}, "lowest_site_at_the_interface": {"relaxed_in": "r2SCAN", "place": "the first atomic layer of Si", "sort": "in place of Si", "height_over_the_boundary_A": -1.1, "neighbours": "2 Si at 2.22 to 2.33 Å and 1 Co at 2.34 Å", "replaces_atom": 90, "largest_move_of_another_atom_A": 1.1}, "partition_energy_eV": {"inside CoSi₂ less inside Si": {"r2SCAN": -0.72, "HSE06": -1.12}}, "barriers_eV": {"r2SCAN": {"clean": {"for electrons": 0.33, "for holes": 0.45}, "doped": {"for electrons": 0.25, "for holes": 0.53}}, "HSE06": {"clean": {"for electrons": 0.45, "for holes": 0.7}, "doped": {"for electrons": 0.36, "for holes": 0.79}}}, "at_a_lower_density_in_r2SCAN": {"dopant_density_in_1e14_per_cm2": 0.8, "segregation_energy_eV": {"from the interior of Si": -1.39, "from the interior of CoSi₂": -0.71}, "electron_barrier_shift_eV": 0.0, "neighbours_at_the_interface": "2 Si at 2.21 to 2.31 Å and 1 Co at 2.37 Å"}, "over_all_sorts_of_site_in_r2SCAN": {"lowest_sort": {"at the interface": "in place of Si", "inside Si": "as an interstitial", "inside CoSi₂": "in place of Co"}, "segregation_energy_eV": {"from the interior of Si": -1.39, "from the interior of CoSi₂": -0.64}, "electron_barrier_shift_eV": -0.08}, "sites": [{"relaxed_in": "r2SCAN", "place": "the interior of Si", "sort": "as an interstitial", "height_over_the_boundary_A": -17.8, "neighbours": "2 Si at 2.10 to 2.11 Å", "largest_move_of_another_atom_A": 0.6, "counts_as_the_interface": false, "energy_eV": {"r2SCAN": 1.4}, "raises_the_upper_ends_levels_against_the_lowers_by_eV": {"r2SCAN": -0.1}}, {"relaxed_in": "r2SCAN", "place": "the interior of Si", "sort": "as an interstitial", "height_over_the_boundary_A": -17.4, "neighbours": "2 Si at 2.10 to 2.11 Å", "largest_move_of_another_atom_A": 0.6, "counts_as_the_interface": false, "energy_eV": {"r2SCAN": 1.39}}, {"relaxed_in": "r2SCAN", "place": "the interior of Si", "sort": "in place of Si", "height_over_the_boundary_A": -16.4, "neighbours": "4 Si at 2.43 to 2.48 Å", "replaces_atom": 45, "counts_as_the_interface": false, "energy_eV": {"r2SCAN": 1.46}, "raises_the_upper_ends_levels_against_the_lowers_by_eV": {"r2SCAN": 0.38}}, {"relaxed_in": "r2SCAN", "place": "the interior of Si", "sort": "in place of Si", "height_over_the_boundary_A": -14.5, "neighbours": "4 Si at 2.42 to 2.48 Å", "replaces_atom": 48, "counts_as_the_interface": false, "energy_eV": {"r2SCAN": 1.45, "HSE06": 1.63}, "raises_the_upper_ends_levels_against_the_lowers_by_eV": {"r2SCAN": 0.36}}, {"relaxed_in": "r2SCAN", "place": "the fifth atomic layer of Si", "sort": "in place of Si", "height_over_the_boundary_A": -8.7, "neighbours": "4 Si at 2.41 to 2.48 Å", "replaces_atom": 53, "counts_as_the_interface": false, "energy_eV": {"r2SCAN": 1.4}, "raises_the_upper_ends_levels_against_the_lowers_by_eV": {"r2SCAN": 0.32}}, {"relaxed_in": "r2SCAN", "place": "the third atomic layer of Si", "sort": "in place of Si", "height_over_the_boundary_A": -5.0, "neighbours": "3 Si at 2.30 to 2.36 Å", "replaces_atom": 86, "largest_move_of_another_atom_A": 1.1, "counts_as_the_interface": true, "energy_eV": {"r2SCAN": 0.99, "HSE06": 1.04}, "electron_barrier_shift_eV": {"r2SCAN": -0.32, "HSE06": -0.44}}, {"relaxed_in": "r2SCAN", "place": "the first atomic layer of Si", "sort": "in place of Si", "height_over_the_boundary_A": -1.2, "neighbours": "4 Si at 2.26 to 2.56 Å", "replaces_atom": 89, "counts_as_the_interface": true, "energy_eV": {"r2SCAN": 0.21}, "electron_barrier_shift_eV": {"r2SCAN": -0.21}}, {"relaxed_in": "r2SCAN", "place": "the first atomic layer of Si", "sort": "in place of Si", "height_over_the_boundary_A": -1.1, "neighbours": "2 Si at 2.22 to 2.33 Å and 1 Co at 2.34 Å", "replaces_atom": 90, "largest_move_of_another_atom_A": 1.1, "counts_as_the_interface": true, "energy_eV": {"r2SCAN": 0.0, "HSE06": 0.0}, "electron_barrier_shift_eV": {"r2SCAN": -0.08, "HSE06": -0.09}}, {"relaxed_in": "r2SCAN", "place": "the interface", "sort": "as an interstitial", "height_over_the_boundary_A": -0.6, "neighbours": "3 Si at 2.24 to 2.45 Å and 1 Co at 2.39 Å", "largest_move_of_another_atom_A": 1.3, "counts_as_the_interface": true, "energy_eV": {"r2SCAN": 0.18}, "electron_barrier_shift_eV": {"r2SCAN": -0.07}}, {"relaxed_in": "r2SCAN", "place": "the first atomic layer of CoSi₂", "sort": "in place of Si", "height_over_the_boundary_A": 0.7, "neighbours": "1 Si at 2.23 Å and 3 Co at 2.27 to 2.32 Å", "replaces_atom": 91, "counts_as_the_interface": true, "energy_eV": {"r2SCAN": 0.34}, "electron_barrier_shift_eV": {"r2SCAN": 0.02}}, {"relaxed_in": "r2SCAN", "place": "the first atomic layer of CoSi₂", "sort": "in place of Si", "height_over_the_boundary_A": 1.1, "neighbours": "3 Co at 2.17 to 2.21 Å", "replaces_atom": 93, "counts_as_the_interface": true, "energy_eV": {"r2SCAN": 0.54}, "electron_barrier_shift_eV": {"r2SCAN": 0.1}}, {"relaxed_in": "r2SCAN", "place": "the interior of CoSi₂", "sort": "in place of Si", "height_over_the_boundary_A": 8.3, "neighbours": "4 Co at 2.21 to 2.23 Å", "replaces_atom": 134, "counts_as_the_interface": false, "energy_eV": {"r2SCAN": 0.74, "HSE06": 0.51}}, {"relaxed_in": "r2SCAN", "place": "the interior of CoSi₂", "sort": "in place of Co", "height_over_the_boundary_A": 8.3, "neighbours": "8 Si at 2.48 to 2.61 Å", "replaces_atom": 133, "counts_as_the_interface": false, "energy_eV": {"r2SCAN": 0.64}}, {"relaxed_in": "r2SCAN", "place": "the interior of CoSi₂", "sort": "in place of Co", "height_over_the_boundary_A": 10.1, "neighbours": "8 Si at 2.50 to 2.61 Å", "replaces_atom": 136, "counts_as_the_interface": false, "energy_eV": {"r2SCAN": 0.65}}], "change_in_an_electrons_potential_energy": {"about": "In r²SCAN, with the dopant on that lowest site: the median over the other atoms in slices of 4 Å, against the deep atoms of Si.", "height_over_the_boundary_A": [-30, -26, -21, -17, -13, -10, -6, -2, 2, 6, 10, 15], "eV": [0.0, 0.0, 0.0, 0.0, 0.0, 0.0, 0.0, 0.05, 0.09, 0.09, 0.09, 0.08]}, "structures": {"about": "Cartesian positions in Å, both relaxed in r²SCAN. The doped one has the lowest site at the interface, and began from PET-MAD's relaxed structure. Atoms count from 1.", "cell": [[3.8496, 5.4442, 0.0], [-7.6993, 5.4442, 0.0], [0.0, 0.0, 59.6673]], "boundary_z": 37.56, "held_atoms": [1, 2, 3, 4, 13, 14, 15, 16, 25, 26, 27, 28, 37, 38, 39, 40, 41, 42, 142, 143, 144, 145, 146, 147, 160, 161, 162, 163, 164, 165, 178, 179, 180, 181, 182, 183], "clean": ["Si -1.931 8.171 7.786", "Si -3.855 4.066 7.786", "Si -3.855 5.439 9.695", "Si -1.931 6.798 9.695", "Si -1.931 8.159 11.618", "Si -3.856 4.076 11.617", "Si -3.856 5.435 13.541", "Si -1.931 6.797 13.541", "Si -1.932 8.156 15.465", "Si -3.856 4.073 15.465", "Si -3.857 5.433 17.390", "Si -1.932 6.794 17.390", "Si 1.919 2.726 7.786", "Si -3.856 9.510 7.786", "Si 3.844 5.439 9.695", "Si -5.780 6.798 9.695", "Si 1.919 2.715 11.618", "Si -3.856 9.520 11.617", "Si 3.843 5.435 13.541", "Si -5.781 6.797 13.541", "Si 1.918 2.712 15.465", "Si -3.856 9.518 15.465", "Si 3.842 5.433 17.390", "Si -5.782 6.794 17.390", "Si -1.930 2.726 7.786", "Si -0.006 4.066 7.786", "Si -0.006 5.439 9.695", "Si 1.919 6.798 9.695", "Si -1.931 2.715 11.617", "Si -0.006 4.075 11.617", "Si -0.007 5.435 13.541", "Si 1.918 6.797 13.540", "Si -1.932 2.712 15.465", "Si -0.007 4.073 15.465", "Si -0.007 5.433 17.390", "Si 1.918 6.794 17.390", "H -1.930 7.303 6.570", "H -3.856 4.933 6.570", "H -5.779 7.303 6.570", "H -3.856 10.378 6.570", "H -1.930 1.859 6.569", "H -0.006 4.934 6.570", "Si -1.933 8.154 19.315", "Si -3.857 4.071 19.314", "Si -3.858 5.431 21.239", "Si -1.933 6.792 21.240", "Si -1.933 8.152 23.165", "Si -3.858 4.069 23.162", "Si -3.859 5.429 25.087", "Si -1.934 6.790 25.090", "Si -1.934 8.149 27.016", "Si -3.859 4.066 27.010", "Si -3.859 5.426 28.933", "Si -1.934 6.787 28.943", "Si -1.935 8.147 30.871", "Si -3.859 4.063 30.853", "Si 1.917 2.710 19.315", "Si -3.857 9.515 19.314", "Si 3.841 5.431 21.239", "Si -5.782 6.792 21.240", "Si 1.916 2.708 23.165", "Si -3.858 9.513 23.162", "Si 3.841 5.429 25.087", "Si -5.783 6.790 25.090", "Si 1.915 2.705 27.016", "Si -3.859 9.511 27.010", "Si 3.840 5.426 28.933", "Si -5.784 6.787 28.943", "Si 1.915 2.703 30.871", "Si -3.859 9.507 30.853", "Si -1.933 2.710 19.315", "Si -0.008 4.071 19.314", "Si -0.008 5.431 21.239", "Si 1.917 6.792 21.240", "Si -1.933 2.708 23.165", "Si -0.008 4.069 23.162", "Si -0.009 5.429 25.087", "Si 1.916 6.790 25.090", "Si -1.934 2.705 27.016", "Si -0.009 4.066 27.010", "Si -0.010 5.426 28.933", "Si 1.915 6.787 28.943", "Si -1.935 2.703 30.871", "Si -0.010 4.063 30.853", "Si -3.861 5.427 32.769", "Si -1.935 6.786 32.802", "Si -1.937 8.145 34.738", "Si -3.861 4.051 34.671", "Si -3.864 5.401 36.583", "Si -1.937 6.866 36.732", "Si -3.852 9.702 38.624", "Co -1.927 8.334 38.517", "Si -3.853 7.217 38.647", "Co -3.852 5.763 40.330", "Si -5.778 4.417 40.329", "Si -5.775 7.059 40.430", "Co -1.929 8.495 42.187", "Si -3.858 7.157 42.209", "Si -3.851 9.812 42.200", "Si 3.839 5.427 32.769", "Si -5.785 6.786 32.802", "Si 1.913 2.701 34.737", "Si -3.861 9.495 34.671", "Si -3.865 10.845 36.583", "Si -5.787 6.866 36.732", "Si -0.002 4.258 38.624", "Co 1.922 2.890 38.517", "Si -0.003 1.773 38.647", "Co -0.002 0.319 40.330", "Si 1.921 4.417 40.329", "Si -1.925 1.615 40.430", "Co 1.920 3.050 42.187", "Si -0.008 1.713 42.209", "Si -0.002 4.367 42.200", "Si -0.011 5.427 32.769", "Si 1.914 6.786 32.802", "Si -1.937 2.701 34.737", "Si -0.012 4.051 34.671", "Si -0.015 5.401 36.582", "Si -1.938 1.421 36.732", "Si -3.852 4.258 38.624", "Co -1.927 2.890 38.517", "Si -0.003 7.217 38.647", "Co -0.002 5.763 40.330", "Si -1.928 4.417 40.329", "Si -1.926 7.059 40.430", "Co -1.929 3.050 42.187", "Si -0.008 7.157 42.209", "Si -3.851 4.367 42.200", "Co -0.007 5.763 44.041", "Si -1.934 4.454 44.033", "Si -1.929 7.079 44.030", "Co -1.931 3.039 45.856", "Si -0.009 7.176 45.861", "Si -3.854 4.348 45.863", "Co -0.009 5.762 47.708", "Si -1.936 4.451 47.682", "Si -1.931 7.069 47.681", "Co -1.935 3.035 49.510", "Si -0.013 7.189 49.512", "Si -3.857 4.328 49.501", "Co -0.012 5.755 51.332", "Si -1.937 4.436 51.332", "Si -1.937 7.074 51.332", "Co -1.938 3.033 53.167", "Si -0.013 7.158 53.167", "Si -3.863 4.352 53.167", "Co -0.007 0.319 44.040", "Si 1.915 4.454 44.033", "Si -1.929 1.635 44.030", "Co 1.919 3.039 45.857", "Si -0.008 1.732 45.861", "Si -0.005 4.348 45.863", "Co -0.009 0.318 47.708", "Si 1.913 4.451 47.682", "Si -1.931 1.625 47.681", "Co 1.914 3.035 49.510", "Si -0.013 1.745 49.512", "Si -0.007 4.328 49.501", "Co -0.012 0.311 51.332", "Si 1.913 4.436 51.332", "Si -1.937 1.630 51.332", "Co 1.912 3.033 53.167", "Si -0.013 1.714 53.167", "Si -0.013 4.352 53.167", "Co -3.856 5.763 44.041", "Si -5.784 4.454 44.033", "Si -5.779 7.079 44.030", "Co -1.931 8.483 45.856", "Si -3.858 7.176 45.861", "Si -3.855 9.793 45.863", "Co -3.858 5.762 47.708", "Si -5.786 4.451 47.682", "Si -5.780 7.069 47.681", "Co -1.935 8.480 49.510", "Si -3.863 7.190 49.512", "Si -3.857 9.772 49.501", "Co -3.862 5.755 51.332", "Si -5.787 4.436 51.332", "Si -5.787 7.074 51.332", "Co -1.938 8.477 53.167", "Si -3.863 7.158 53.167", "Si -3.863 9.796 53.167"], "doped": ["Si -1.931 8.171 7.760", "Si -3.855 4.066 7.760", "Si -3.855 5.439 9.669", "Si -1.931 6.798 9.669", "Si -1.913 8.159 11.591", "Si -3.837 4.076 11.591", "Si -3.824 5.436 13.514", "Si -1.899 6.798 13.515", "Si -1.886 8.158 15.439", "Si -3.810 4.075 15.439", "Si -3.797 5.435 17.363", "Si -1.872 6.796 17.364", "Si 1.919 2.726 7.761", "Si -3.855 9.510 7.761", "Si 3.844 5.439 9.669", "Si -5.780 6.798 9.669", "Si 1.937 2.715 11.591", "Si -3.838 9.520 11.591", "Si 3.875 5.436 13.514", "Si -5.749 6.798 13.514", "Si 1.964 2.714 15.438", "Si -3.810 9.519 15.438", "Si 3.903 5.435 17.362", "Si -5.721 6.796 17.362", "Si -1.930 2.726 7.760", "Si -0.006 4.066 7.760", "Si -0.006 5.439 9.669", "Si 1.919 6.798 9.669", "Si -1.913 2.715 11.592", "Si 0.012 4.076 11.591", "Si 0.025 5.436 13.515", "Si 1.950 6.798 13.515", "Si -1.886 2.713 15.440", "Si 0.039 4.075 15.440", "Si 0.053 5.435 17.366", "Si 1.978 6.796 17.365", "H -1.930 7.303 6.544", "H -3.856 4.933 6.544", "H -5.779 7.303 6.544", "H -3.856 10.378 6.544", "H -1.930 1.859 6.543", "H -0.006 4.934 6.544", "Si -1.858 8.156 19.289", "Si -3.782 4.073 19.288", "Si -3.769 5.433 21.212", "Si -1.844 6.795 21.214", "Si -1.830 8.154 23.140", "Si -3.755 4.071 23.136", "Si -3.741 5.431 25.060", "Si -1.816 6.792 25.065", "Si -1.802 8.150 26.992", "Si -3.727 4.069 26.984", "Si -3.717 5.430 28.905", "Si -1.789 6.788 28.921", "Si -1.779 8.148 30.849", "Si -3.692 4.048 30.814", "Si 1.992 2.712 19.286", "Si -3.783 9.517 19.286", "Si 3.930 5.433 21.210", "Si -5.694 6.795 21.208", "Si 2.019 2.711 23.131", "Si -3.755 9.516 23.132", "Si 3.959 5.432 25.055", "Si -5.666 6.793 25.053", "Si 2.047 2.711 26.973", "Si -3.725 9.512 26.975", "Si 3.991 5.429 28.893", "Si -5.639 6.796 28.892", "Si 2.077 2.714 30.810", "Si -3.701 9.517 30.815", "Si -1.858 2.712 19.290", "Si 0.067 4.074 19.291", "Si 0.081 5.433 21.218", "Si 2.006 6.795 21.216", "Si -1.830 2.710 23.142", "Si 0.095 4.072 23.144", "Si 0.109 5.431 25.073", "Si 2.034 6.794 25.069", "Si -1.802 2.708 26.998", "Si 0.122 4.073 27.003", "Si 0.138 5.429 28.939", "Si 2.067 6.788 28.924", "Si -1.768 2.705 30.851", "Si 0.150 4.079 30.879", "Si -3.679 5.389 32.734", "Si -1.767 6.778 32.783", "Si -1.813 8.208 34.669", "Si -3.675 4.076 34.696", "Si -3.749 5.532 36.551", "S -1.909 6.961 36.507", "Si -3.897 9.764 38.536", "Co -2.001 8.297 38.431", "Si -4.026 7.288 38.693", "Co -3.973 5.769 40.309", "Si -5.867 4.382 40.270", "Si -5.876 7.117 40.389", "Co -2.017 8.501 42.168", "Si -3.943 7.166 42.194", "Si -3.929 9.815 42.185", "Si 4.011 5.461 32.712", "Si -5.577 6.758 32.693", "Si 2.125 2.685 34.575", "Si -3.714 9.575 34.629", "Si -3.592 10.943 36.551", "Si -5.627 7.018 36.637", "Si -0.205 4.328 38.660", "Co 1.811 3.065 38.388", "Si -0.061 1.809 38.645", "Co -0.078 0.313 40.304", "Si 1.823 4.420 40.338", "Si -2.004 1.606 40.445", "Co 1.835 3.061 42.192", "Si -0.082 1.713 42.204", "Si -0.088 4.360 42.227", "Si 0.173 5.438 32.828", "Si 2.086 6.818 32.799", "Si -1.750 2.700 34.769", "Si 0.218 4.022 34.720", "Si 1.031 4.760 36.799", "Si -1.780 1.445 36.774", "Si -3.911 4.282 38.551", "Co -2.010 2.904 38.550", "Si -0.034 7.195 38.701", "Co -0.112 5.759 40.381", "Si -2.064 4.429 40.368", "Si -2.021 7.080 40.396", "Co -2.013 3.050 42.202", "Si -0.094 7.172 42.225", "Si -3.945 4.370 42.191", "Co -0.077 5.771 44.053", "Si -2.001 4.451 44.045", "Si -2.002 7.090 44.017", "Co -1.983 3.038 45.868", "Si -0.060 7.184 45.865", "Si -3.906 4.356 45.856", "Co -0.040 5.762 47.703", "Si -1.967 4.458 47.682", "Si -1.964 7.070 47.680", "Co -1.950 3.037 49.507", "Si -0.029 7.186 49.511", "Si -3.874 4.326 49.503", "Co -0.012 5.755 51.332", "Si -1.937 4.436 51.332", "Si -1.937 7.074 51.332", "Co -1.938 3.033 53.167", "Si -0.013 7.158 53.167", "Si -3.863 4.352 53.167", "Co -0.076 0.319 44.033", "Si 1.848 4.453 44.038", "Si -1.998 1.639 44.035", "Co 1.870 3.033 45.860", "Si -0.058 1.729 45.859", "Si -0.055 4.344 45.862", "Co -0.038 0.314 47.708", "Si 1.884 4.453 47.680", "Si -1.963 1.618 47.684", "Co 1.897 3.037 49.508", "Si -0.029 1.744 49.512", "Si -0.024 4.331 49.501", "Co -0.012 0.311 51.332", "Si 1.913 4.436 51.332", "Si -1.937 1.630 51.332", "Co 1.912 3.033 53.167", "Si -0.013 1.714 53.167", "Si -0.013 4.352 53.167", "Co -3.924 5.765 44.026", "Si -5.854 4.449 44.027", "Si -5.849 7.079 44.024", "Co -1.984 8.484 45.854", "Si -3.907 7.171 45.858", "Si -3.908 9.794 45.858", "Co -3.889 5.760 47.707", "Si -5.815 4.450 47.679", "Si -5.813 7.064 47.683", "Co -1.952 8.480 49.509", "Si -3.881 7.188 49.510", "Si -3.875 9.771 49.503", "Co -3.862 5.755 51.332", "Si -5.787 4.436 51.332", "Si -5.787 7.074 51.332", "Co -1.938 8.477 53.167", "Si -3.863 7.158 53.167", "Si -3.863 9.796 53.167"]}, "notes_on_the_results": {"warnings": ["On some of the other sites r²SCAN's Fermi level reaches a band edge, which limits their shifts."]}, "run_times": ["r²SCAN relaxation in our DFT code, 44 runs (183 to 366 atoms): 172 to 931 s each on 16 vCPUs (AMD EPYC).", "search of the dopant's sites with the learned potential PET-MAD (183 atoms): 939 s on 16 vCPUs (AMD EPYC).", "r²SCAN single point in our DFT code, 33 runs (2 to 184 atoms): 3 to 1,367 s each on 16 vCPUs (AMD EPYC).", "HSE06 single point in our DFT code, 10 runs (183 atoms): 361 to 576 s each on 32 vCPUs (AMD EPYC).", "r²SCAN relaxation in our DFT code, 4 runs (366 atoms): 275 to 449 s each on 32 vCPUs (AMD EPYC).", "r²SCAN single point in our DFT code, 5 runs (366 atoms): 238 to 484 s each on 32 vCPUs (AMD EPYC).", "r²SCAN band edges of a bulk crystal in our DFT code, 2 runs (2 atoms): 5 s each on 16 vCPUs (AMD EPYC).", "HSE06 band edges of a bulk crystal in our DFT code (2 atoms): 7 s on 16 vCPUs (AMD EPYC)."]}